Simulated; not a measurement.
{"subject": "InGaZnO₄ with Pb on 25% of the Zn sites (3.1×10²¹ cm⁻³)", "series": ["Dopants on 25% of the Zn sites of InGaZnO₄ (3.1×10²¹ cm⁻³)", "Pb on Zn in InGaZnO₄"], "host": {"name": "InGaZnO₄", "space_group": "R3m", "conventional_vectors_ang": {"a": [-1.655, 2.867, 0.0], "b": [3.311, 0.0, 0.0], "c": [0.0, 0.0, -25.765]}, "about": "Its lattice was relaxed beforehand in our DFT code, with r²SCAN. It's a crystal with its Ga and Zn in separate layers. Real IGZO has those mixed, and in transistors is mostly amorphous.", "conduction_edge_at": "Γ", "valence_edge_at": "0.33 of the way from Γ to Z"}, "cell": {"about": "One neutral dopant in a periodic cell with the undoped lattice, so the dopants form an ordered array, all of them substitutional, with no pairs, clusters or compensating defects. It doesn't show whether so much can be dissolved, or how much of it would be active in a real sample. In particular, one neutral dopant can't form a negative DX centre by taking another's electron.", "formula": "Zn3In4Ga4O16Pb", "nearest_dopants_apart_ang": 6.6, "vectors_ang": [[-3.311, 5.734, 0.0], [6.621, 0.0, 0.0], [0.0, -3.823, -8.588]]}, "structure": {"method": "r²SCAN in VASP 6.6.1 (our patched build), on a k-mesh of 4×4×4, shifted off Γ, with our own optimiser. PBEsol first relaxed 6 starts with no symmetry in a cell of 63 atoms: the dopant on its site, with its neighbours moved out or in, with a bond broken in either of two ways, and shaken. r²SCAN then relaxed the lowest few there, each with the symmetry that it nearly had, and the best once more with no symmetry and a bond stretched. That search was repeated in a cell of 28 atoms, where free electrons cost more, and its best form, if new, was tried too. The lowest, and up to five others that might be lower at this concentration, were then relaxed in this cell. A form with less symmetry is taken only if it's lower by about 0.03 eV. In r²SCAN, a dopant whose valence differs from the replaced atom's began with a moment, and unless one is given lost it, or was lower without it. A hybrid's own relaxation, which wasn't run, might trap a carrier that this leaves free. This form came from a further start in r²SCAN, with one or two bonds broken and no moment.", "known_error": "The search can miss a lower form for a dopant with two or more spare electrons. ", "site": "Zn site, beside 4 O", "point_group": "3m", "keeps_the_site's_symmetry": true, "dopant's_move_ang": 0.09, "bonds_ang": ["O 2.269", "O 2.269", "O 2.269", "O 2.272"], "the_replaced_atom's_bonds_ang": ["O 1.969", "O 1.993", "O 1.993", "O 1.993"], "atoms_near_the_dopant_ang": ["Pb 0.000 0.000 0.000", "O 1.845 -1.065 0.781", "O -1.845 -1.065 0.781", "O 0.000 2.131 0.781", "O 0.000 0.000 -2.272", "O 0.000 0.000 2.503", "Ga 1.666 -0.962 2.682", "Ga -1.666 -0.962 2.682", "Ga 0.000 1.923 2.682"]}, "lattice_strain": {"method": "r²SCAN in VASP 6.6.1 (our patched build): the doped cell's stress, less the undoped cell's and corrected for the plane waves' cutoff and the forces left on its atoms, over the host's stiffness. This is the strain that would free the cell, to first order, averaged over the dopant's orientations. It includes the free carriers' own effect. The bands below are at the undoped lattice, and the gap's further change is the undoped host's under this strain, in r²SCAN.", "known_error": "Against measured lattices, for 17 dopants in Si, Ge, diamond, GaAs, GaSb and two oxides, the median error in the strain over the dopants' density was 0.25 Å³, or 9%, with every sign right, which passed our check. In those oxides, Nb's in SrTiO₃ was 1% too large, and Sn's in In₂O₃ 37% too small. It has no layered host.", "mean_linear_strain_percent": 1.595, "by_axis_percent": {"across c": 0.711, "along c": 3.364}, "linear_strain_over_the_dopants'_density_ang3": 5.2, "gap's_further_change_eV": -0.229}, "bands": {"method": "Each method is a self-consistent run in VASP 6.6.1 (our patched build) on the structure above, with a Gaussian smearing of 0.08 eV and no spin–orbit coupling. Our own script unfolds its orbitals by projecting them on the host's Bloch states. A doped cell's band edge is where most of the weight of the host's edge state has gone, so the dopant's own states may lie in the gap beyond it. Where the dopant splits degenerate states, an edge or valley is the mean of those that fold onto one k-point of the cell. Changes are from the same cell with no dopant, and an edge's own shift is against the mean potential at the cores of the host's atoms beyond the dopant's neighbours. A share on an atom is that of the weight within all the atoms' spheres. Carriers count as free where over half of their orbital (or 35%, if that gives a whole number of them) lies on the host's few states nearest the edge, or nearly all on its nearest dozen, and the edge itself holds some. Two filled orbitals that share one such state evenly count as one. The plane waves reach 430 eV, with the PAW files Ga_d_GW, In_d_GW, O_GW, Pb_d_GW and Zn_GW. HSE06 takes Pb_d for the dopant. Levels are from the doped cell's valence edge, and their ranges are over the k-points that were run. The dopant's own are the states with over a quarter of their weight on it, within the energies that were looked at. For these levels, an edge that isn't well defined is taken as the undoped cell's, aligned by the potential at the cores, or, in a cell with no free carriers or partly filled band, as its lowest empty level, if that is higher.", "known_error": "Which of a dopant's carriers are bound, and its own levels, weren't checked against measurements, and one dopant in a cell can't be a mixture of charge states. Mo on 6.25% of In₂O₃'s In sites has no free electrons here in HSE06, though measured Mo-doped films have 2 to 5×10²⁰ cm⁻³. In our tests on F in ZnO and Al in Si, a cutoff of 620 eV with finer grids moved the meta-GGAs' change of gap, Fermi level and mass by at most 1%. For Al in 54 atoms of Si, a finer k-mesh moved HSE06's by 3%, 1% and under 1%. The array's shape matters. For 147 dopants in two shapes of cell, scaled to one concentration, r²SCAN's change of gap differed by a median of 0.012 eV (28% of it), and for one in ten by over 0.04 eV, or more than its own size. ", "HSE06, a screened hybrid": {"k_mesh": "3×3×3, through Γ", "spin": "It was run without spin.", "outcome": "It gives no free carriers.", "undoped_gap_eV": 2.996, "conduction_edge": {"note": "It isn't well defined, since the dopant spreads its weight over levels that lie well apart.", "split_between": [{"shift_eV": -1.993, "weight_percent": 46}, {"shift_eV": 0.957, "weight_percent": 51}]}, "valence_edge": {"shift_eV": -0.264, "weight_kept_percent": 67, "on_the_dopant_percent": 0.6, "split_between": [{"shift_eV": -0.401, "weight_percent": 11}, {"shift_eV": -0.264, "weight_percent": 67}]}, "gap_between_the_cell's_filled_and_empty_bands_at_the_k_points_run_eV": 1.95, "conduction_band_at_the_level_that_one_electron_for_each_dopant_would_reach": {"slope_over_the_undoped_band's": 0.86, "at_each_pair_of_k_points": [0.86, 0.85], "with_only_the_seven_nearest_put_down_to_the_array": 0.75, "with_the_array's_own_slowing": 0.55, "weight_kept_percent": 64, "on_the_dopant_percent": 7.8, "mostly_in_its_shell": "p", "on_the_replaced_atom_when_undoped_percent": 2.0}, "impurity_bands_in_the_gap": [{"range_at_its_few_k_points_eV": [1.27, 2.27], "on_the_dopant_percent": 28, "on_its_neighbours_percent": 56, "can_hold_electrons": 2}], "dopant's_own_levels": [{"shell": "p", "range_at_its_few_k_points_eV": [6.74, 7.01], "on_the_dopant_percent": 36}], "energies_looked_at_eV": [-1.2, 7.7], "notes": ["Its k-mesh is too coarse to give a wide band's mean level or filling, and may part one such band into several entries."]}, "r²SCAN, a meta-GGA": {"k_mesh": "6×6×6, shifted off Γ", "spin": "It was run without spin.", "outcome": "It gives no free carriers.", "undoped_gap_eV": 1.748, "conduction_edge": {"note": "It isn't well defined, since the dopant spreads its weight over levels that lie well apart.", "split_between": [{"shift_eV": -1.291, "weight_percent": 54}, {"shift_eV": 1.036, "weight_percent": 43}]}, "valence_edge": {"shift_eV": -0.305, "weight_kept_percent": 78, "on_the_dopant_percent": 1.0}, "gap_between_the_cell's_filled_and_empty_bands_at_the_k_points_run_eV": 1.292, "impurity_bands_in_the_gap": [{"mean_eV": 1.58, "range_eV": [0.76, 1.8], "filled_percent": 100, "on_the_dopant_percent": 29, "on_its_neighbours_percent": 54, "can_hold_electrons": 2}], "dopant's_own_levels": [{"shell": "s", "lies": "in the gap", "mean_eV": 1.64, "range_eV": [1.29, 1.8], "filled_percent": 100, "on_the_dopant_percent": 29}], "energies_looked_at_eV": [-1.1, 6.6]}, "TASK, a meta-GGA made for band gaps": {"k_mesh": "6×6×6, shifted off Γ", "spin": "It was run without spin.", "outcome": "It gives no free carriers.", "undoped_gap_eV": 2.669, "conduction_edge": {"note": "It isn't well defined, since the dopant spreads its weight over levels that lie well apart.", "split_between": [{"shift_eV": -2.008, "weight_percent": 40}, {"shift_eV": 0.811, "weight_percent": 57}]}, "valence_edge": {"shift_eV": -0.321, "weight_kept_percent": 80, "on_the_dopant_percent": 1.0}, "gap_between_the_cell's_filled_and_empty_bands_at_the_k_points_run_eV": 1.984, "conduction_band_at_the_level_that_one_electron_for_each_dopant_would_reach": {"slope_over_the_undoped_band's": 0.86, "at_each_pair_of_k_points": [0.86, 0.86], "with_only_the_seven_nearest_put_down_to_the_array": 0.76, "with_the_array's_own_slowing": 0.59, "weight_kept_percent": 67, "on_the_dopant_percent": 8.0, "mostly_in_its_shell": "p", "on_the_replaced_atom_when_undoped_percent": 1.9}, "impurity_bands_in_the_gap": [{"mean_eV": 1.63, "range_eV": [0.98, 1.82], "filled_percent": 100, "on_the_dopant_percent": 30, "on_its_neighbours_percent": 56, "can_hold_electrons": 2}], "dopant's_own_levels": [{"shell": "s", "lies": "in the gap", "mean_eV": 1.63, "range_eV": [1.01, 1.82], "filled_percent": 100, "on_the_dopant_percent": 30}, {"shell": "p", "lies": "in the conduction band", "mean_eV": 6.52, "range_eV": [6.35, 6.69], "filled_percent": 0, "on_the_dopant_percent": 37}], "energies_looked_at_eV": [-1.1, 7.3]}, "LAK, a meta-GGA made for gaps and bonding": {"k_mesh": "6×6×6, shifted off Γ", "spin": "It was run without spin.", "outcome": "It gives no free carriers.", "undoped_gap_eV": 1.981, "conduction_edge": {"note": "It isn't well defined, since the dopant spreads its weight over levels that lie well apart.", "split_between": [{"shift_eV": -1.458, "weight_percent": 50}, {"shift_eV": 0.995, "weight_percent": 47}]}, "valence_edge": {"shift_eV": -0.31, "weight_kept_percent": 79, "on_the_dopant_percent": 1.0}, "gap_between_the_cell's_filled_and_empty_bands_at_the_k_points_run_eV": 1.481, "conduction_band_at_the_level_that_one_electron_for_each_dopant_would_reach": {"slope_over_the_undoped_band's": 0.86, "at_each_pair_of_k_points": [0.87, 0.86], "with_only_the_seven_nearest_put_down_to_the_array": 0.76, "with_the_array's_own_slowing": 0.56, "weight_kept_percent": 65, "on_the_dopant_percent": 7.9, "mostly_in_its_shell": "p", "on_the_replaced_atom_when_undoped_percent": 2.0}, "impurity_bands_in_the_gap": [{"mean_eV": 1.6, "range_eV": [0.83, 1.81], "filled_percent": 100, "on_the_dopant_percent": 29, "on_its_neighbours_percent": 54, "can_hold_electrons": 2}], "dopant's_own_levels": [{"shell": "s", "lies": "in the gap", "mean_eV": 1.62, "range_eV": [1.11, 1.81], "filled_percent": 100, "on_the_dopant_percent": 30}], "energies_looked_at_eV": [-1.1, 6.8]}, "agreement": "The methods agree on the number of free carriers."}, "run_times": ["PBEsol relaxation of a doped cell in VASP, 12 runs (28 to 63 atoms): 52 to 563 s each on 8 vCPUs (AMD EPYC, Intel Xeon).", "r²SCAN relaxation of a doped cell in VASP, 4 runs (28 to 63 atoms): 1,830 to 5,725 s each on 32 vCPUs (AMD EPYC, Intel Xeon).", "r²SCAN relaxation of a doped cell in VASP, 5 runs (28 atoms): 813 to 2,606 s each on 16 vCPUs (AMD EPYC, Intel Xeon).", "r²SCAN relaxation of a doped cell in VASP, 2 runs (28 atoms): 351 to 1,162 s each on 8 vCPUs (AMD EPYC).", "r²SCAN bands of the doped cell in VASP (28 atoms): 435 s on 16 vCPUs (Intel Xeon).", "r²SCAN stress of the doped cell in VASP (28 atoms): 542 s on 16 vCPUs (Intel Xeon).", "r²SCAN stress of the undoped cell in VASP (28 atoms): 1,023 s on 16 vCPUs (AMD EPYC).", "r²SCAN bands of the undoped cell in VASP (28 atoms): 723 s on 16 vCPUs (AMD EPYC).", "TASK bands of the doped cell in VASP (28 atoms): 626 s on 16 vCPUs (Intel Xeon).", "TASK bands of the undoped cell in VASP (28 atoms): 800 s on 16 vCPUs (Intel Xeon).", "LAK bands of the doped cell in VASP (28 atoms): 432 s on 16 vCPUs (Intel Xeon).", "LAK bands of the undoped cell in VASP (28 atoms): 643 s on 16 vCPUs (AMD EPYC).", "HSE06 bands of the doped cell in VASP (28 atoms): 3,193 s on 32 vCPUs (Intel Xeon).", "HSE06 bands of the undoped cell in VASP (28 atoms): 2,366 s on 32 vCPUs (AMD EPYC)."]}